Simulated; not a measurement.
{"formula": "Mg3ZnO4", "space_group": "Pm-3m", "property": "point defect", "of": {"defect": "interstitial O"}, "method": {"name": "r²SCAN supercell at one k-point, searched from several starting structures in PBEsol, corrected for its size, and set against HSE06's band edges", "program": "VASP 6.6.1, with our DFT code for the band edges and the permittivity, and pydefect 0.10.1 for the correction", "known_error": "This sort of defect wasn't checked systematically, but donors' levels deeper than 0.1 eV were 0.4 eV from measured ones on average, and anion vacancies' 0.6 eV; formation energies were 0.5 eV off for Schottky and Frenkel pairs, nearly all in halides, and a like calculation of neutral oxygen vacancies was 0.8 eV off."}, "notes": ["Charges from 0 to −2 were calculated, in a supercell of 96 atoms whose images lie 10.3 Å apart. There, at one mean-value k-point, away from Γ, VASP relaxed seven defect structures with PBEsol, and then, with r²SCAN, the best at each charge that the defect held. A relaxation stops, often at its first step in the second functional, once it is predicted to gain under 4 meV more in the first or 8 meV in the second, and that gain is counted. One that runs out of steps may have up to 50 meV left. The size correction (after Kumagai and Oba) uses a static permittivity of 12.3.", "O₂ is taken as no richer than at 1000 K and 1 bar, and all else is at 0 K.", "The remaining notes are on the crystal's structure and ground state.", "The gap in r²SCAN is typically 20 to 30% too narrow, by our tests."], "structure": {"cell": {"a": 4.223}, "sites": [["Mg", "3c", 0, 0.5, 0.5], ["Zn", "1a", 0, 0, 0], ["O", "1b", 0.5, 0.5, 0.5], ["O", "3d", 0.5, 0, 0]], "relaxed_in": "r²SCAN", "starting_structure": "a calculated one from the Materials Project"}, "values": {"host_band_gap_eV": 4.2, "stable_charges": [0, -2], "further_charges_may_be_stable": true, "transition_levels": [{"charges": "0/-2", "above_valence_band_eV": 3.71, "below_conduction_band_eV": 0.49}], "formation_energy_with_fermi_level_at_valence_band_top_eV": {"0": 3.55, "-1": 7.31, "-2": 10.96}, "formation_energy_with_fermi_level_in_mid_gap_eV": 3.55, "growth_for_these_energies": {"favours_the_defect": "most", "chemical_potentials_from_elements_at_0_K_eV": {"O": -1.1}, "in_equilibrium_with": ["the phases into which the crystal would decompose, in its place", "O₂ gas at 1000 K and 1 bar"]}, "opposite_growth": {"chemical_potentials_from_elements_at_0_K_eV": {"O": -3.27}, "in_equilibrium_with": ["the phases into which the crystal would decompose, in its place", "elemental Zn", "solid ZnO from the Materials Project"], "adds_to_formation_energy_eV": 2.17}, "capture_of_a_carrier": {"charge_before": -2, "captures": "hole", "zero_phonon_line_eV": 3.66, "relaxation_energy_eV": 1.88, "mean_phonon_energy_meV": 40, "huang_rhys_factor": 46.8, "classical_barrier_to_nonradiative_capture_eV": 0.42, "emission_peak_if_radiative_eV": 1.77, "emission_width_at_300_K_eV": 0.8}}, "ground_state": {"method": "r²SCAN", "program": "our DFT code", "energy_above_hull_meV_per_atom": 22, "magnetic_order": "none"}, "notes_on_the_results": {"notes": ["Aligned by the mean electrostatic potential, HSE06's valence-band top lies 0.97 eV below r²SCAN's, and its conduction-band bottom 0.21 eV above r²SCAN's, whose gap is 3.02 eV with the supercell's settings. Unless it is said below, a deep level stays put while those edges move, so its depth changes by that edge's shift.", "The level (0/−2) takes more than one electron at once, but there the charge −1 lies 0.05 eV higher, so near that a negative U isn't shown.", "At a charge of −2, it has 1 Zn at 1.81 Å and 3 Mg at 1.86 Å. At a charge of 0, it has 1 O at 1.45 Å, and one O atom has moved 0.7 Å away from it.", "These energies put the crystal 22 meV per atom above its competing phases of other formulas, which is within the functional's error, so it is taken as level with them, which narrows the chemical potentials' range or fixes them. From its element at 0 K, whatever else that would form, it costs 1.10 eV less.", "At a charge of −2 the defect can capture a hole from the valence-band top, which frees 3.66 eV. The atoms then move, by 5.0 amu^½ Å in mass-weighted distance, and give 1.88 eV to phonons, so the emission peaks at 1.77 eV. Of that relaxation, 0.49 eV is the correction for the cell's size, mostly for the ions' polarisation beyond it. The motion and its forces are only those within the cell. By the forces that set off that motion, the phonons' mean energy is 40 meV, and so the Huang–Rhys factor is 47. That makes the band 0.65 eV wide at half its height in the cold, and 0.80 eV at 300 K. The two states' parabolas cross 0.42 eV up, which is the classical barrier to capture without light. Any error in HSE06's gap passes into these energies. This capture is at the level (−1/−2), 3.66 eV above the valence-band top and 0.54 eV below the conduction-band bottom. That isn't among the levels above, since the state at a charge of −1 misses being stable by 0.05 eV where it comes nearest. In that state, with one unpaired electron and 88% of the atoms' spin on two O, it has 1 Zn at 1.83 Å, 2 Mg at 1.88 Å and 1 O at 1.91 Å, and one O atom has moved 1.0 Å away from it. Stiff modes rule the phonons' mean energy, so the Huang–Rhys factor is a lower bound. In our tests in GaN, this method's emission peaks were 0.15 to 0.9 eV too low.", "No run was made at a positive charge, since the search stops where PBEsol shows no level of the defect's own for more holes, so such a state isn't ruled out.", "Each charge's spin was chosen at a k-point that splits degenerate levels, and in PBEsol unless another came close there, so a higher one may be the true one. Only its likeliest places were calculated, so a lower one may have been missed. Only the nearest neighbours are listed, so longer bonds may be left out. HSE06 often makes so wide a gap too narrow, by a few tenths of an eV or, in the widest, by over 2 eV, so levels may lie further from one edge or both than is given, and one just inside the true gap may be missed. The edges' error also passes into the formation energies of charged states, and of those with a shallow or localised carrier."]}, "run_times": {"this_property": ["Our DFT code, r²SCAN single point (8 atoms, 128 k-points): 4 s on 4 vCPUs (AMD EPYC).", "Our DFT code, HSE06 single point with band energies (8 atoms, 5×5×5 k-mesh, bands at 1 k-point): 11 s on 16 vCPUs (AMD EPYC).", "Our DFT code, r²SCAN single point with band energies (8 atoms, 256 k-points, bands at 4 k-points): 3 s on 4 vCPUs (Intel Xeon 6975P-C).", "Our DFT code, r²SCAN DFPT Γ-point phonons, permittivity and Born charges with their ground state (8 atoms, 128 k-points, further k-points of its own for the field's response): 25 s on 4 vCPUs (Intel Xeon 6975P-C).", "pydefect, finite-size charge corrections, 7 runs: 2 to 3 s each on 4 vCPUs, summing to 15 s.", "Its runs, timed or not, include those on the perfect crystal, and any on an element, but not those behind its hull of competing phases."]}}